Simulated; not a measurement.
{"formula": "MgCo4P12O36", "space_group": "P1", "property": "relaxed structure and formation energy", "method": {"name": "r²SCAN+U (U = 2.3 eV on Co)", "program": "dft", "known_error": "On oxides and halides with a U in our tests, it missed measured formation enthalpies by 0.03 eV per atom and volumes by 1% on average. Its competing phases and elements may have used any of our builds. Put on one zero, their energies agreed within 0.13 meV per atom in nine of ten, but about one magnetic run in fifty ended in another state."}, "notes": ["The hull is built from a list of measured and predicted phases of these elements, in the same method. Most of those were relaxed by a learned potential and then loosely by DFT, which in a few left the potential's cell as it was.", "The energies of the metals with a U, and of O₂, F₂ and Cl₂, each have a shift that is fitted to measured formation enthalpies.", "A label such as Co1 counts that element's sites, in the structure's order.", "The formation energy is relative to hcp Mg, Co's fitted energy, black P (measured enthalpies usually start from red P or else from white P, which lies higher) and O₂'s fitted energy.", "In our tests on oxides, the gap in r²SCAN with a U missed measured ones by 0.5 eV on average, and was about as often too wide as too narrow.", "r²SCAN+U can choose the wrong magnetic order, or give one to a crystal that really has none."], "caution": "Some of these results are doubtful; see the notes after them.", "structure": {"cell": {"a": 8.509, "b": 8.565, "c": 8.713, "alpha": 90.8, "beta": 91.74, "gamma": 90.74}, "sites": [["Mg", "1a", 0, -0.004, 0.0042], ["Co", "1a", 0.1163, 0.7317, 0.3192], ["Co", "1a", 0.358, 0.4486, 0.8091], ["Co", "1a", 0.6178, 0.9429, 0.5925], ["Co", "1a", 0.8416, 0.2487, 0.1311], ["P", "1a", 0.0366, 0.2611, 0.7608], ["P", "1a", 0.1717, 0.0976, 0.2907], ["P", "1a", 0.1966, 0.7961, 0.8916], ["P", "1a", 0.2813, 0.4085, 0.4053], ["P", "1a", 0.3184, 0.0845, 0.7407], ["P", "1a", 0.4516, 0.9077, 0.2676], ["P", "1a", 0.5115, 0.4122, 0.1487], ["P", "1a", 0.6579, 0.579, 0.6499], ["P", "1a", 0.6668, 0.8923, -0.0004], ["P", "1a", 0.776, 0.2817, 0.5211], ["P", "1a", 0.7937, 0.6062, 0.1398], ["P", "1a", 0.9413, 0.7645, 0.6446], ["O", "1a", 0.0279, 0.8268, 0.803], ["O", "1a", 0.0606, 0.6969, 0.5467], ["O", "1a", 0.08, 0.1575, 0.1516], ["O", "1a", 0.0966, 0.9644, 0.3678], ["O", "1a", 0.1366, 0.3959, 0.8192], ["O", "1a", 0.1403, 0.8041, 0.0533], ["O", "1a", 0.1465, 0.1333, 0.6825], ["O", "1a", 0.1678, 0.5042, 0.3177], ["O", "1a", 0.2081, 0.2338, 0.4077], ["O", "1a", 0.2731, 0.9678, 0.8758], ["O", "1a", 0.2928, 0.6762, 0.8207], ["O", "1a", 0.332, 0.4435, 0.5672], ["O", "1a", 0.3414, 0.0545, 0.2306], ["O", "1a", 0.3566, 0.7712, 0.3118], ["O", "1a", 0.3888, 0.4681, 0.0355], ["O", "1a", 0.3937, 0.9966, 0.6142], ["O", "1a", 0.4002, 0.2213, 0.815], ["O", "1a", 0.4357, 0.379, 0.3094], ["O", "1a", 0.5148, 0.879, 0.0977], ["O", "1a", 0.5749, 0.5053, 0.7812], ["O", "1a", 0.5882, 0.9617, 0.3686], ["O", "1a", 0.5814, 0.7141, 0.5735], ["O", "1a", 0.6061, 0.2755, 0.1043], ["O", "1a", 0.6218, 0.9233, 0.8374], ["O", "1a", 0.6254, 0.5562, 0.2011], ["O", "1a", 0.6767, 0.169, 0.6055], ["O", "1a", 0.6954, 0.4501, 0.525], ["O", "1a", 0.7411, 0.7228, 0.0037], ["O", "1a", 0.7872, 0.0003, 0.0784], ["O", "1a", 0.8232, 0.2521, 0.3623], ["O", "1a", 0.8295, 0.6309, 0.7121], ["O", "1a", 0.8409, 0.8977, 0.5936], ["O", "1a", 0.8699, 0.4701, 0.0652], ["O", "1a", 0.8801, 0.6969, 0.2623], ["O", "1a", 0.9345, 0.3199, 0.6219], ["O", "1a", 0.9403, 0.1769, 0.8749]], "relaxed_in": "r²SCAN+U (U = 2.3 eV on Co)", "before_relaxation": {"source": "a calculated one from the Materials Project", "space_group": "P1", "cell": {"a": 8.594, "b": 8.621, "c": 8.953, "alpha": 90.86, "beta": 91.89, "gamma": 90.69}, "sites": [["Mg", "1a", 0, 0, 0], ["Co", "1a", 0.1165, 0.7326, 0.3283], ["Co", "1a", 0.3579, 0.4485, 0.8085], ["Co", "1a", 0.6139, 0.9404, 0.5947], ["Co", "1a", 0.8362, 0.246, 0.1424], ["P", "1a", 0.036, 0.259, 0.7573], ["P", "1a", 0.1726, 0.0995, 0.2848], ["P", "1a", 0.1939, 0.7963, 0.8897], ["P", "1a", 0.2831, 0.4106, 0.404], ["P", "1a", 0.318, 0.0842, 0.7422], ["P", "1a", 0.4508, 0.9086, 0.2674], ["P", "1a", 0.5117, 0.4151, 0.149], ["P", "1a", 0.6614, 0.5775, 0.6517], ["P", "1a", 0.6698, 0.8903, 0.005], ["P", "1a", 0.772, 0.2775, 0.5228], ["P", "1a", 0.7973, 0.6037, 0.1458], ["P", "1a", 0.9421, 0.7685, 0.6425], ["O", "1a", 0.0271, 0.8269, 0.7985], ["O", "1a", 0.0645, 0.707, 0.5445], ["O", "1a", 0.0784, 0.1589, 0.1499], ["O", "1a", 0.0996, 0.9635, 0.3594], ["O", "1a", 0.1304, 0.3966, 0.8129], ["O", "1a", 0.1344, 0.8056, 0.0472], ["O", "1a", 0.1487, 0.1332, 0.6784], ["O", "1a", 0.1694, 0.5118, 0.3205], ["O", "1a", 0.2053, 0.2365, 0.3999], ["O", "1a", 0.2693, 0.9694, 0.8757], ["O", "1a", 0.2913, 0.6763, 0.8237], ["O", "1a", 0.3318, 0.4419, 0.5629], ["O", "1a", 0.3431, 0.0575, 0.2281], ["O", "1a", 0.3493, 0.7744, 0.3073], ["O", "1a", 0.3921, 0.4706, 0.0367], ["O", "1a", 0.3931, 0.992, 0.62], ["O", "1a", 0.4019, 0.2194, 0.815], ["O", "1a", 0.4342, 0.3834, 0.3073], ["O", "1a", 0.5186, 0.8778, 0.1037], ["O", "1a", 0.582, 0.5063, 0.7811], ["O", "1a", 0.584, 0.9574, 0.3723], ["O", "1a", 0.5848, 0.7143, 0.5765], ["O", "1a", 0.6056, 0.2761, 0.1096], ["O", "1a", 0.6243, 0.9174, 0.8458], ["O", "1a", 0.6284, 0.5576, 0.2056], ["O", "1a", 0.6704, 0.165, 0.6041], ["O", "1a", 0.6946, 0.4477, 0.5267], ["O", "1a", 0.7475, 0.7212, 0.0125], ["O", "1a", 0.7894, 0.001, 0.0811], ["O", "1a", 0.8159, 0.2459, 0.3662], ["O", "1a", 0.8361, 0.6292, 0.7051], ["O", "1a", 0.8401, 0.8996, 0.5923], ["O", "1a", 0.8725, 0.4647, 0.0763], ["O", "1a", 0.8878, 0.6933, 0.2658], ["O", "1a", 0.9314, 0.3117, 0.6188], ["O", "1a", 0.9408, 0.1719, 0.8675]]}}, "values": {"formation_energy_eV_per_atom": -2.212, "energy_above_hull_meV_per_atom": 60, "band_gap_eV": 0.22, "gap_is_direct": true, "least_direct_gap_eV": 0.22, "density_g_per_cm3": 3.16, "volume_Å3_per_atom": 11.97, "magnetic_order": "ferrimagnetic", "kind_of_order_is_decided_in_this_method": false, "net_moment_μB_per_formula_unit": 0.0, "dimensions_of_bonding": 3, "is_polar": true, "nearest_neighbours_Å": {"P–O": 1.46, "Co–O": 1.93, "Mg–O": 1.94}, "neighbours": {"Mg": "6 O (5 at 1.94 to 2.28 and 1 at 2.62 Å)", "Co1": "6 O (5 at 2.00 to 2.08 and 1 at 2.42 Å) [CoO₆ octahedron, uneven bonds, angles 79 to 108°]", "Co2 and Co3": "6 O at 1.93 to 2.14 Å [CoO₆ octahedron, uneven bonds, angles 85 to 97°]", "Co4": "6 O (5 at 2.00 to 2.21 and 1 at 2.48 Å)", "P1, P2, P3, P4, P5, P6, P7, P8, P9, P10, P11 and P12": "4 O at 1.46 to 1.64 Å", "O1": "2 P at 1.62 and 1.64 Å (136° apart) and 1 Mg at 2.28 Å", "O2, O4, O5, O8, O11, O12, O14, O15, O16, O17, O20, O21, O22, O23, O24, O26, O30, O32, O33 and O34": "1 P at 1.46 to 1.50 Å and 1 Co at 1.93 to 2.14 Å (P–O–Co 124 to 165°)", "O3, O6 and O29": "1 P at 1.50 to 1.52 Å, 1 Mg at 1.94 to 2.09 Å and 1 Co at 2.19 to 2.42 Å", "O7, O9, O13, O18, O19, O25, O27, O28, O31 and O35": "2 P at 1.56 to 1.62 Å (126 to 143° apart)", "O10": "2 P at 1.61 Å (138° apart) and 1 Mg at 2.62 Å", "O36": "1 P at 1.49 Å, 1 Mg at 1.99 Å and 1 Co at 2.48 Å"}, "shortest_distances_of_other_pairs_Å": {"Mg–P": 2.61, "Mg–Co": 2.8}, "lowest_mixture_of_other_formulas": [{"formula": "CoP3O9", "space_group": "Pbcm", "share_of_atoms": 0.491, "formation_energy_eV_per_atom": -2.154, "structure_is_from": "the Materials Project"}, {"formula": "MgCoP4O12", "space_group": "C2/c", "share_of_atoms": 0.34, "formation_energy_eV_per_atom": -2.465, "structure_is_from": "the Materials Project"}, {"formula": "CoP2O6", "space_group": "C2/c", "share_of_atoms": 0.17, "formation_energy_eV_per_atom": -2.231, "structure_is_from": "the Materials Project"}], "energy_above_that_mixture_meV_per_atom": 60}, "notes_on_the_results": {"notes": ["DFT reaches this structure both by itself and after a learned potential has taken the relaxation's first steps. No distortion of lower symmetry was looked for, except any that an order of spins or orbitals brings, so the crystal may be unstable against one.", "The lowest orders that were compared lie within 1 meV per magnetic atom of each other, so in this method the crystal would order only below about 10 K, if at all, unless other pairs of spins couple more strongly.", "Through its 6 O, Mg shares faces with 1 Co and 1 P, and corners with 1 Co and 5 P. Through its 6 O, Co1 shares corners with 1 Mg and 6 P. Through their 6 O, Co2 and Co3 each share corners with 6 P. Through its 6 O, Co4 shares a face with 1 Mg, and corners with 6 P. Through its 4 O, each P shares a face with 0 to 1 Mg, and corners with 0 to 1 Mg, 2 Co and 2 P (P–O–P 126 to 143°).", "No other structure of this formula was found to lie lower.", "The magnetic order is undecided, since the lowest states are too close to rank with confidence. Its opposed Co moments are equal, as in an antiferromagnet, and it counts as ferrimagnetic only because no symmetry relates their sites.", "Occupations of the d shells' natural orbitals, out of 1 for each spin, with U = 2.3 eV on Co: Co1, majority 1.00 × 3, 0.99 × 2 and minority 0.99, 0.98, 0.11, 0.07, 0.03; Co2, majority 1.00 × 3, 0.99 × 2 and minority 1.00, 0.30, 0.20, 0.15, 0.12; Co3, majority 1.00 × 3, 0.99 × 2 and minority 1.00, 0.29, 0.24, 0.15, 0.11; Co4, majority 1.00 × 3, 0.99 × 2 and minority 1.00 × 2, 0.10, 0.07, 0.04.", "The electrons with a U may settle in several states, and this is the lowest that a search found in this cell.", "The band gap is direct, at the zone-boundary point k = (0.5, 0, 0). Both edges of the gap belong to the spin of the negative moments. The valence bands are as high at the zone-boundary point k = (0.5, −0.5, 0), to within 0.01 eV. Here k is in the reciprocal axes of the conventional cell."]}, "run_times": {"relaxation_and_ground_state": ["The learned potential PET-OMat, first guess at the structure, which DFT may not use (53 atoms): 31 s on 4 vCPUs (AMD EPYC).", "r²SCAN+U single point, 56 runs: from 18 s (53 atoms, 12 k-points, spin-polarised, light settings) to 19 min (106 atoms, 40 k-points, spin-polarised) on 16 vCPUs, summing to 2.6 h.", "r²SCAN+U search for the lowest filling of the orbitals, 3 runs (53 atoms, 4 k-points, spin-polarised, light settings): 5.7 to 17 min each on 16 vCPUs (Intel Xeon), summing to 38 min.", "r²SCAN+U relaxation, 4 runs (53 atoms, spin-polarised): from 3.2 min (36 k-points, 8 steps) to 38 min (60 k-points, 24 steps) on 16 vCPUs, summing to 52 min.", "r²SCAN+U single point with band energies, 2 runs (53 atoms, 80 k-points, spin-polarised): 4.3 min (bands at 38 k-points) and 11 min (bands at 131 k-points) on 16 vCPUs (Intel Xeon).", "Together these used 70 vCPU-hours."]}}